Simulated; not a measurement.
{"property": "capture of carriers at a defect's level", "host": "β-Ga₂O₃", "formula": "Ga2O3", "space_group": "C2/m", "defect": "C on a site of O next to Li on a site of Ga", "symbol": "C_O–Li_Ga", "level": "(+3/+2)", "lies_on": "site 1 of O's 3 kinds (3 Ga at a mean 1.91 Å in the crystal) and site 2 of Ga's 2 kinds (6 O at a mean 2.00 Å in the crystal)", "method": "Every value is calculated by DFT, and not measured, in our plane-wave PAW DFT code. Each is under its method's name: the screened hybrid HSE06; DD-r²SCAN, which is r²SCAN with a share of 1/ε∞ = 0.265 of unscreened exact exchange; the middle-range hybrid HISS; or plain r²SCAN, whose gap is too narrow. The cell has 170 sites, on r²SCAN's lattice, with one mean-value k-point and smooth cutoffs centred on 510 eV (HSE06 and HISS) and 540 eV (DD-r²SCAN and r²SCAN). Each charge's start came from a search of many sites, shapes and spins in r²SCAN and HSE06, on an earlier build. HSE06 relaxed those starts. To find two states that a downhill path joins, one charge's structure is then given the other charge and relaxed. Each method relaxed both states at those spins, and followed each along the line through the minima, with closed shells kept unpolarised. Lower electronic states were searched for at both minima's structures, and not at the other points. The points take a looser SCF tolerance than the default, which moved a test's energy by under 0.2 meV. Where the carrier leaves its orbital on the defect, the difference of the two curves is extended as a straight line. Levels have Kumagai and Oba's correction (Phys. Rev. B 89, 195205), and count from that method's own band edges. The ions beyond the cell are added, as a second vibration that a point charge displaces, to the relaxation energies, Huang–Rhys factors, light, barriers and cross-sections. Cross-sections follow Alkauskas, Yan and Van de Walle (Phys. Rev. B 90, 075202), on each method's anharmonic curves. All take HSE06's electron–phonon coupling with the bands within 26 meV of the edge, uncorrected for the cell's charge, and a point charge's Sommerfeld factor at HSE06's harmonic mean mass. That analysis is by our own code. There is no spin–orbit coupling, dispersion term, vibrational entropy or narrowing of the gap by vibrations.", "lab_check": {"result": "This kind missed most of the marks that were set before it was compared with measurements. Only its levels passed. The figures are HSE06's, mostly for Si, Ge and GaN, and no gate oxide or silicon nitride was checked.", "levels": "Passed in HSE06 and DD-r²SCAN, and missed in the other two. 55 of 57 were found, and missed by 0.13 eV on average (10% of the gap), and by up to 0.67. DD-r²SCAN's missed by 0.13, HISS's by 0.18 and r²SCAN's by 0.28. Differences within a host missed by 0.14 eV, which is 90% of their mean size, though those over 0.2 eV had the right sign in 93% of pairs. The only three in oxides (Ga₂O₃ and ZnO) were all about 0.4 eV too shallow (34 to 71% of their depth). HSE06's gaps of GaN and AlN are 8% too narrow, and the other hybrids' 5 to 16% too wide. Oxides' gaps may be further off.", "relaxation_energies": "Missed. 20 were too large by 0.17 eV on average (53% of the measured mean), as an offset and not a factor, and the other hybrids' were larger still. In GaN about 0.07 eV of that comes from how the measured ones are defined. Changes within a host were good to 28%, and those over 0.1 eV had the right sign in 96% of pairs. Ten phonon energies were 37% too low, largely as they leave out the ions beyond the cell.", "light": "Missed. All 16 energies were too low, by 0.45 eV on average (17%; DD-r²SCAN's missed by 12% and HISS's by 11%) and by up to 1.3 in ZnO, though changes over 0.2 eV within a host all had the right sign. Ten widths in GaN were within 11% on average, but their order was unreliable.", "cross_sections": "Missed badly. 30 of 44 got a value. The 16 that release under three times their relaxation energy were off by a median factor of 10, and by up to 10⁵. The other 14 were off by a median factor of about 6,000, and by up to 10¹⁰ or more, nearly all too low, as were all 7 at attractive centres.", "barriers": "Missed. The cross-sections' own had a value for only 11, which missed by 0.02 eV on average, or as much as their size. Of the 16 classical barriers on the curves, 8 were under 0.1 eV, and the rest were 0.12 to 2.3 eV. So a high barrier or a small cross-section here doesn't show that the real capture is slow."}, "known_error": "A random sample, of 69 levels of 25 defects, was repeated in HSE06 in a cell about twice as large, at one k-point. In gaps over 2 eV the levels moved by 0.3% of the gap on average, the relaxation energies by 1.5% of their mean and the barriers by 5% of theirs. In narrower gaps those were 1.3%, 7% and 27%, the last mostly in a few cases. Cross-sections typically moved under twofold, but at worst by over 10⁵ (in Ge). By the later, fuller set of those repeats, about one in nine distances between the minima, and one in seven Huang–Rhys factors, moved by 10% or more. Searching 26 crossings in all coordinates changed their barriers by about 20% of their mean, and lowered 5 by over 0.1 eV. In a small cell, VASP's HSE06 repeated 172 sums of the two relaxation energies to 0.3% of their mean in the wider gaps, and to 0.5% in the narrower. In one more it ended in another electronic state, and was 55% higher. A barrier that rests on an extended curve is rough. Searching 61 defects again, with three times the random moves, found a lower state at 7 of their 183 stable charges (4%).", "definitions": "Q is the mass-weighted distance along the straight line from the higher charge's minimum (x = 0) to the lower's (x = 1). A charge's relaxation energy is its energy at the other's structure above its own minimum. Its phonon energy is from the cell's curvature along Q about that minimum, and its Huang–Rhys factor counts the phonons in its relaxation. A barrier on the curves is the least classical energy at which the two states meet, with the carrier at its band's edge. Tunnelling or a crossing off the line can make a real activation energy far lower, and a repulsive centre's field adds to it. Marcus's is (released − λ)²/4λ, for the mean relaxation energy λ, where the two are within twofold. A capture is inverted if it releases more than the final charge's relaxation energy. Light's energies are vertical ones, between the level and that band's edge. They're given where they lie in the gap and both charges keep the carrier on the defect, and don't show that it glows. A width is at half height, for a Gaussian. It takes one vibration along the line for all those in the cell, and so is narrower than they would give wherever soft and stiff ones both take part. A cross-section is for direct capture by many phonons alone, into one final structure, and is the coefficient over √(3kT/m), with the density-of-states mass. It leaves out capture through excited or hydrogen-like states, other vibrations, Auger capture and light, so a real one can be far larger. The carrier is taken to be in its band, though many oxides trap holes by themselves. A host's atom between the sites, with an empty site beside it, has sometimes just swung aside by about 1 Å, with its bonds whole. A small v is a vacancy.", "notes_with_values_in_HSE06_unless_they_name_another_method": ["In this host HSE06 traps a hole with no defect, about 0.24 eV from its band's edge. So a defect binds one only by as much as its level is deeper than that.", "Some of these results are doubtful; see the notes after them."], "band_gap_eV": {"HSE06": 4.21, "DD-r²SCAN": 5.54, "HISS": 5.39, "r²SCAN": 3.02}, "level_above_valence_band_eV": {"HSE06": 0.96, "DD-r²SCAN": 1.79, "HISS": 1.59, "r²SCAN": 0.15}, "distance_between_the_minima_u½Å": {"HSE06": 10.43, "DD-r²SCAN": 10.43, "HISS": 10.02, "r²SCAN": 10.62}, "longest_move_of_an_atom_Å": {"HSE06": 0.8, "DD-r²SCAN": 0.8, "HISS": 0.78, "r²SCAN": 0.83}, "part_of_each_relaxation_energy_from_ions_beyond_the_cell_eV": 0.3, "states": [{"charge": 3, "net_spin_μB": 1, "structure_in_HSE06": "One C lies between the sites, with 2 O at 1.22 to 1.27 Å and 1 Li at 2.40 Å. One Li lies 0.97 Å from a 6-fold site of Ga, with 3 O at 1.77 to 1.88 Å and 1 C at 2.40 Å. A 3-fold site of O is empty, 2.00 Å from the C and 2.62 Å from the Li. Those two atoms are 2.40 Å apart. Of the host's other atoms, these have drawn together: Ga–Ga from 3.61 to 2.92 Å, Ga–Ga from 3.62 to 2.81 Å and Ga–O from 3.30 to 2.06 Å. Of the host's other atoms, these have drawn apart: Ga–O from 1.87 to 2.73 Å and O–Ga from 2.08 to 2.74 Å.", "relaxation_is_a_rough_one_from_an_extended_curve_in": "HSE06 and r²SCAN", "relaxation_energy_eV": {"HSE06": 1.9, "DD-r²SCAN": 2.13, "HISS": 2.24, "r²SCAN": 1.6}, "phonon_energy_meV": {"HSE06": 18, "DD-r²SCAN": 18, "HISS": 19, "r²SCAN": 17}, "Huang_Rhys_factor": {"HSE06": 93.0, "DD-r²SCAN": 100.0, "HISS": 110.0, "r²SCAN": 79.0}}, {"charge": 2, "net_spin_μB": 0, "structure_in_HSE06": "One O lies between the sites, with 1 C at 1.29 Å, 1 Ga at 2.01 Å, 2 O at 2.17 to 2.61 Å and 1 Li at 2.30 Å. One C lies between the sites, with 2 O at 1.27 to 1.29 Å, 1 Ga at 2.12 Å and 1 Li at 2.43 Å. One Li lies 0.80 Å from a 6-fold site of Ga, with 4 O at 1.80 to 2.30 Å and 1 C at 2.43 Å. A 3-fold site of O is empty, 1.76 Å from the O, 1.47 Å from the C and 2.48 Å from the Li. A 4-fold site of O is empty, 1.22 Å from the O, 2.36 Å from the C and 2.36 Å from the Li. The two empty sites are 2.84 Å apart. Of the host's other atoms, these have drawn apart: Ga–O from 1.94 to 2.79 Å.", "relaxation_energy_eV": {"HSE06": 2.95, "DD-r²SCAN": 3.04, "HISS": 3.19, "r²SCAN": 2.69}, "phonon_energy_meV": {"HSE06": 33, "DD-r²SCAN": 34, "HISS": 34, "r²SCAN": 32}, "Huang_Rhys_factor": {"HSE06": 84.0, "DD-r²SCAN": 86.0, "HISS": 89.0, "r²SCAN": 78.0}}], "electron_capture": {"reaction": "C_O–Li_Ga(+3) + e⁻ → C_O–Li_Ga(+2)", "centre": "attractive", "energy_released_eV": {"HSE06": 3.25, "DD-r²SCAN": 3.75, "HISS": 3.8, "r²SCAN": 2.87}, "barrier_on_the_curves_eV": {"HSE06": 0.05, "r²SCAN": 0.02}, "Marcus's_barrier_eV": {"HSE06": 0.07, "DD-r²SCAN": 0.13, "HISS": 0.11, "r²SCAN": 0.06}, "emitted_light_eV": {"HSE06": 0.3, "DD-r²SCAN": 0.71, "HISS": 0.61, "r²SCAN": 0.19}, "its_width_at_0_K_eV": {"DD-r²SCAN": 0.4, "HISS": 0.41}, "no_cross_section": "No usable electron–phonon coupling was obtained."}, "hole_capture": {"reaction": "C_O–Li_Ga(+2) + h⁺ → C_O–Li_Ga(+3)", "centre": "repulsive", "energy_released_eV": {"HSE06": 0.96, "DD-r²SCAN": 1.79, "HISS": 1.59, "r²SCAN": 0.15}, "barrier_rests_on_an_extended_curve_in": "DD-r²SCAN, HISS and r²SCAN", "barrier_on_the_curves_eV": {"DD-r²SCAN": 0.05}, "Marcus's_barrier_eV": {"HSE06": 0.22, "DD-r²SCAN": 0.06, "HISS": 0.12, "r²SCAN": 0.46}, "absorbed_light_that_frees_the_carrier_eV": {"HSE06": 3.91, "DD-r²SCAN": 4.83, "HISS": 4.78, "r²SCAN": 2.84}, "doubts_on_the_cross_section": "The coupling along the line is very weak, as it is where symmetry forbids it, so other vibrations, or a band just past the edge, may carry the capture. A point charge overstates the repulsion of so heavy or weakly screened a carrier.", "direct_multiphonon_cross_section_at_300_K_cm²": {"HSE06": "under 1e-24", "DD-r²SCAN": "under 1e-24", "HISS": "under 1e-24", "r²SCAN": "under 1e-24"}, "in_HSE06": {"coupling_eV_per_u½Å": 0.0019, "coupling_taken_at": "C_O–Li_Ga(+3)", "Sommerfeld_factor_at_300_K": 2.8e-09}}, "agreement_between_methods": {"the_level_lies": {"in the gap's lower half": "HSE06, DD-r²SCAN, HISS and r²SCAN"}, "the_lower_barrier_on_the_curves_is": {"the electron's": "HSE06 and r²SCAN", "the hole's": "DD-r²SCAN", "neither, within 0.05 eV or both too high": "HISS"}, "the_electron's_capture_is": {"inverted": "HSE06, DD-r²SCAN, HISS and r²SCAN"}, "the_hole's_capture_is": {"not inverted": "HSE06, DD-r²SCAN, HISS and r²SCAN"}, "range_of_λ_among_the_hybrids_as_percent_of_its_mean": 11}, "atoms_in_HSE06": {"orbital_that_takes_the_carrier": "By Löwdin's projections at x = 0.43 and one k-point, which can make like atoms differ, it has 39% on C1 (mostly p), 15% on O1 (mostly p), 11% on Ga2 (mostly p) and 9% on O2 (mostly p), and 3% on the half of the atoms that is furthest from the defect.", "bonds_and_near_distances_that_change_most_Å_from_+3_to_+2": ["Ga2–C1 3.576 → 2.119", "Ga3–O11 2.059 → 2.949", "Ga3–O1 2.731 → 2.015", "O7–Li1 2.404 → 2.593", "O8–Ga4 2.251 → 2.154", "Ga2–O10 1.779 → 1.871"], "columns": "atom | place at x = 0, in Å from the defect's middle | move to x = 1, in Å | moments at x = 0 and 1, in μB | Bader charges likewise", "nearest_atoms": ["C1 | 0.79 0.74 -0.49 | -0.23 -0.49 -0.47 | 0.53 0.00 | 1.73 1.32", "Li1 | -0.88 0.39 1.20 | 0.15 -0.01 -0.12 | 0.01 0.00 | 0.89 0.89", "O1 | 1.36 0.48 0.55 | -0.09 -0.55 -0.49 | 0.17 0.00 | -1.28 -1.33", "O2 | 0.30 1.84 -0.89 | -0.02 -0.36 -0.21 | 0.13 0.00 | -1.27 -1.28", "O3 | -2.19 0.38 0.01 | 0.03 -0.01 -0.02 | 0.01 0.00 | -1.36 -1.37", "O4 | -0.42 -1.27 1.94 | 0.02 0.00 0.01 | 0.00 0.00 | -1.36 -1.36", "O5 | -0.43 2.06 1.93 | 0.04 -0.04 -0.01 | 0.01 0.00 | -1.36 -1.36", "Ga1 | -0.35 -2.81 0.72 | 0.01 -0.01 0.02 | 0.00 0.00 | 2.02 2.01", "O6 | 2.61 0.39 -2.02 | 0.02 0.00 -0.11 | 0.04 0.00 | -1.30 -1.32", "O7 | -2.67 0.41 2.80 | -0.02 -0.02 -0.02 | 0.00 0.00 | -1.35 -1.34", "Ga2 | -0.64 -1.13 -3.19 | 0.36 0.17 0.69 | 0.02 0.00 | 1.94 1.81", "O8 | 1.55 -2.60 1.12 | 0.02 -0.07 0.05 | 0.00 0.00 | -1.33 -1.33", "O9 | -1.42 0.39 -2.72 | -0.02 0.01 -0.23 | 0.01 0.00 | -1.30 -1.33", "Ga3 | 3.81 0.39 -0.66 | -0.62 -0.04 0.24 | 0.00 0.00 | 1.97 1.98", "O10 | 0.99 -1.11 -3.90 | -0.01 0.01 0.03 | 0.00 0.00 | -1.33 -1.34", "Ga4 | 1.46 -4.27 2.62 | 0.02 0.00 -0.02 | 0.00 0.00 | 2.05 2.05", "O11 | 5.86 0.39 -0.73 | 0.26 0.00 0.02 | 0.00 0.00 | -1.34 -1.34"]}, "curves_in_HSE06": {"columns": "x | Q in u½Å | the cell's energy in eV above its own minimum, of C_O–Li_Ga(+3) | of C_O–Li_Ga(+2). Brackets mark a point that the curve leaves out, as one charge's electrons are changing their state there or before it, and a dash one that wasn't obtained.", "points": ["-0.54 | -5.63 | 2.674 | 5.850", "-0.44 | -4.54 | 1.460 | 4.587", "-0.32 | -3.30 | 0.637 | 3.687", "-0.23 | -2.36 | 0.282 | 3.251", "0.00 | 0.00 | 0.000 | 2.649", "0.14 | 1.49 | 0.063 | 2.385", "0.29 | 2.98 | 0.202 | 2.076", "0.43 | 4.47 | 0.373 | 1.673", "0.57 | 5.96 | 0.566 | 1.182", "0.71 | 7.45 | 0.800 | 0.658", "0.86 | 8.94 | 1.104 | 0.206", "1.00 | 10.43 | (1.421) | 0.000", "1.13 | 11.74 | (1.716) | 0.248", "1.19 | 12.40 | – | 0.634", "1.27 | 13.20 | – | 1.451", "1.34 | 13.93 | – | 2.666"]}, "host_crystal": {"primitive_cell_Å": ["0.0000 3.0398 0.0000", "-1.3888 0.0000 5.6410", "6.1283 -1.5199 0.0022"], "supercell_matrix": [[-2, -2, -1], [-4, 1, 0], [1, -1, -2]], "nearest_image_Å": 12.6, "means_over_directions_in_r²SCAN": {"optical_permittivity": 3.78, "static_permittivity": 11.0, "mean_longitudinal_optical_phonon_meV": 80}, "masses_of_one_band_and_valley_in_HSE06": {"electron": {"density_of_states": 0.27, "harmonic_mean": 0.27}, "hole": {"density_of_states": 3.7, "harmonic_mean": 3.6}}}, "notes_on_the_results": {"notes_with_values_in_HSE06_unless_they_name_another_method": ["This C_O–Li_Ga(+3) lies 1.30 eV above the lowest that was found at that charge, which lies on site 1 of Ga's 2 kinds (4 O at a mean 1.84 Å in the crystal) and site 2 of O's 3 kinds (4 Ga at a mean 2.01 Å in the crystal). The level between the two charges' lowest states, which needs a change of site, is at 2.26 eV from the valence band's edge.", "In C_O–Li_Ga(+3), C has left its site.", "C_O–Li_Ga(+3) is never the lowest charge (a negative U), by at least 0.51 eV: +4 and +2 are equal at 2.77 eV from the valence band's edge, though their lowest states and its own aren't all on one kind of site.", "In C_O–Li_Ga(+2), C has left its site.", "In HSE06, DD-r²SCAN, HISS and r²SCAN an atom moves by over 0.6 Å, so one straight vibration describes the change only roughly.", "In DD-r²SCAN and HISS the carrier changes its orbital on the defect between the minima. The curves keep to one orbital, so barriers beyond that change are less sure."]}, "run_times": ["HSE06 relaxation and search for lower electronic states in our DFT code, 4 runs (170 atoms): 21 to 48 s each on one H100.", "HSE06 in our DFT code: both charges' relaxations, the points of both curves, and the searches for lower electronic states (170 atoms): 261 s on one H100.", "HSE06 relaxation of the perfect supercell, and band edges in the primitive cell, in our DFT code (170 atoms): 19 s on one H200.", "HSE06 electron–phonon couplings with the band edges in our DFT code (170 atoms): 114 s on one H100.", "DD-r²SCAN in our DFT code: both charges' relaxations, the points of both curves, and the searches for lower electronic states (170 atoms): 319 s on one H100.", "DD-r²SCAN relaxation of the perfect supercell, and band edges in the primitive cell, in our DFT code (170 atoms): 17 s on one H200.", "HISS in our DFT code: both charges' relaxations, the points of both curves, and the searches for lower electronic states (170 atoms): 320 s on one H100.", "HISS relaxation of the perfect supercell, and band edges in the primitive cell, in our DFT code (170 atoms): 51 s on one H200.", "r²SCAN in our DFT code: both charges' relaxations, the points of both curves, and the searches for lower electronic states (170 atoms): 1,361 s on 32 vCPUs (AMD EPYC 9755).", "r²SCAN relaxation of the perfect supercell, and band edges in the primitive cell, in our DFT code (170 atoms): 20 s on 32 vCPUs (AMD EPYC)."]}